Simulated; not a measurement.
{"formula": "Nb2Ru2BiAs", "space_group": "Pm", "property": "relaxed structure and formation energy", "method": {"name": "r²SCAN", "program": "dft", "known_error": "On compounds other than oxides and halides in our tests, it missed measured formation enthalpies by 0.06 eV per atom and volumes by 1.6% on average. Its competing phases and elements may have used any of our builds. Put on one zero, their energies agreed within 0.13 meV per atom in nine of ten, but about one magnetic run in fifty ended in another state."}, "notes": ["A learned potential took the relaxation's first steps, and DFT finished it. No distortion of lower symmetry was looked for, except any that an order of spins or orbitals brings, so the crystal may be unstable against one.", "The values with spin–orbit coupling rest on a further run, with no atom moved. All the others leave it out. In our tests on four compounds of Pb, formation energies lay 0.12 eV per atom below measured enthalpies on average without the coupling, and 0.03 below with it.", "The hull is built from a list of measured and predicted phases of these elements, in the same method. Most of those were relaxed by a learned potential and then loosely by DFT, which in a few left the potential's cell as it was.", "In our tests the cohesive energies of 22 transition metals missed by 0.4 eV per atom on average, and a compound carries its elements' errors in proportion.", "Without spin–orbit coupling, which lowers free atoms of Tl, Pb, Bi and Po, the cohesive energy is too high.", "A label such as Nb1 counts that element's sites, in the structure's order.", "Our list of phases has no other structure of this formula, so none was compared.", "Without spin–orbit coupling, the gap in r²SCAN of a compound of Pb, Bi or Po can be far wider than the real one, as it is in PbTe and Bi₂Te₃."], "caution": "Some of these results are doubtful; see the notes after them.", "values": {"formation_energy_eV_per_atom": -0.346, "energy_above_hull_meV_per_atom": 60, "cohesive_energy_eV_per_atom": 5.45, "band_gap_eV": 0.53, "gap_is_direct": false, "least_direct_gap_eV": 0.93, "density_g_per_cm3": 9.78, "volume_Å3_per_atom": 19.02, "magnetic_order": "none", "formation_energy_with_spin_orbit_eV_per_atom": -0.321, "band_gap_with_spin_orbit_eV": 0.53, "least_direct_gap_with_spin_orbit_eV": 0.92, "dimensions_of_bonding": 3, "is_polar": true, "nearest_neighbours_Å": {"Nb–Ru": 2.49, "Ru–As": 2.55, "Ru–Bi": 2.66}, "neighbours": {"Nb1": "4 Ru (1 at 2.61, 2 at 2.62 and 1 at 2.74 Å), 2 As at 3.00 Å and 4 Bi (1 at 3.06, 1 at 3.09 and 2 at 3.15 Å)", "Nb2": "4 Ru (2 at 2.53 and 2 at 2.60 Å), 5 As (1 at 3.00, 2 at 3.02 and 2 at 3.04 Å) and 1 Bi at 3.11 Å", "Nb3": "4 Ru (2 at 2.58, 1 at 2.60 and 1 at 2.69 Å), 2 Bi at 3.03 and 3.06 Å and 4 As (2 at 3.04 and 2 at 3.05 Å)", "Nb4": "4 Ru (1 at 2.55, 2 at 2.65 and 1 at 2.81 Å), 3 As (1 at 2.98 and 2 at 3.01 Å) and 3 Bi (2 at 3.12 and 1 at 3.15 Å)", "Nb5": "4 Ru (2 at 2.60, 1 at 2.62 and 1 at 2.97 Å), 3 As (1 at 2.96 and 2 at 2.99 Å) and 3 Bi (1 at 3.09 and 2 at 3.11 Å)", "Nb6": "4 Ru (1 at 2.57, 2 at 2.71 and 1 at 2.73 Å), 4 Bi (2 at 3.03 and 2 at 3.09 Å) and 2 As at 3.07 and 3.10 Å", "Nb7": "4 Ru (1 at 2.66 and 3 at 2.67 Å), 1 As at 3.01 Å and 5 Bi (2 at 3.07, 2 at 3.08 and 1 at 3.19 Å)", "Nb8": "4 Ru (1 at 2.49, 2 at 2.64 and 1 at 2.80 Å), 4 As (2 at 3.00, 1 at 3.01 and 1 at 3.06 Å) and 2 Bi at 3.07 Å", "Ru1, Ru2 and Ru8": "4 Nb at 2.49 to 2.69 Å, 3 As at 2.57 to 2.64 Å and 1 Bi at 2.72 to 2.76 Å", "Ru3, Ru6 and Ru7": "4 Nb at 2.55 to 2.80 Å, 2 As at 2.56 to 2.58 Å and 2 Bi at 2.71 to 2.74 Å", "Ru4": "4 Bi (1 at 2.66 and 3 at 2.68 Å) and 4 Nb (2 at 2.67, 1 at 2.74 and 1 at 2.81 Å)", "Ru5": "1 As at 2.55 Å, 4 Nb (1 at 2.57, 2 at 2.62 and 1 at 2.97 Å) and 3 Bi (2 at 2.69 and 1 at 2.72 Å)", "Bi1, Bi2, Bi3 and Bi4": "4 Ru at 2.66 to 2.76 Å and 6 Nb at 3.03 to 3.19 Å", "As1, As2, As3 and As4": "4 Ru at 2.55 to 2.64 Å and 6 Nb at 2.96 to 3.10 Å"}, "lowest_mixture_of_other_formulas": [{"formula": "Nb3Ru5", "space_group": "Pbam", "share_of_atoms": 0.444, "formation_energy_eV_per_atom": -0.292, "structure_is_from": "our own calculations"}, {"formula": "NbAs", "space_group": "I4_1md", "share_of_atoms": 0.222, "formation_energy_eV_per_atom": -0.792, "structure_is_from": "the Materials Project"}, {"formula": "NbRuAs", "space_group": "F-43m", "share_of_atoms": 0.167, "formation_energy_eV_per_atom": -0.602, "structure_is_by_analogy": true}, {"formula": "Bi", "share_of_atoms": 0.167}], "energy_above_that_mixture_meV_per_atom": 60}, "structure": {"cell": {"a": 10.576, "b": 4.304, "c": 10.638, "beta": 109.54}, "sites": [["Nb", "1a", 0, 0, 0], ["Nb", "1a", 0.2404, 0, 0.755], ["Nb", "1a", 0.4903, 0, 0.5096], ["Nb", "1a", 0.746, 0, 0.272], ["Nb", "1b", 0.1191, 0.5, 0.3973], ["Nb", "1b", 0.3709, 0.5, 0.1343], ["Nb", "1b", 0.6132, 0.5, 0.8781], ["Nb", "1b", 0.8738, 0.5, 0.6327], ["Ru", "1a", 0.0009, 0, 0.7549], ["Ru", "1a", 0.2383, 0, 0.5161], ["Ru", "1a", 0.5039, 0, 0.27], ["Ru", "1a", 0.7433, 0, 0.0068], ["Ru", "1b", 0.1234, 0.5, 0.1198], ["Ru", "1b", 0.3607, 0.5, 0.8745], ["Ru", "1b", 0.6069, 0.5, 0.6248], ["Ru", "1b", 0.8719, 0.5, 0.3981], ["Bi", "1a", 0.2427, 0, 0.262], ["Bi", "1a", 0.4932, 0, 0.011], ["Bi", "1a", 0.7442, 0, 0.7555], ["Bi", "1b", 0.8733, 0.5, 0.1388], ["As", "1a", 0.9934, 0, 0.5112], ["As", "1b", 0.12, 0.5, 0.8785], ["As", "1b", 0.3662, 0.5, 0.6339], ["As", "1b", 0.6188, 0.5, 0.3882]], "relaxed_in": "r²SCAN", "before_relaxation": {"source": "a calculated one from the Open Quantum Materials Database", "space_group": "Pm", "cell": {"a": 10.643, "b": 4.332, "c": 10.711, "beta": 109.55}, "sites": [["Nb", "1a", 0, 0, 0], ["Nb", "1a", 0.2407, 0, 0.7554], ["Nb", "1a", 0.4902, 0, 0.5097], ["Nb", "1a", 0.7464, 0, 0.2725], ["Nb", "1b", 0.1194, 0.5, 0.3977], ["Nb", "1b", 0.3713, 0.5, 0.1348], ["Nb", "1b", 0.6132, 0.5, 0.8782], ["Nb", "1b", 0.8738, 0.5, 0.6333], ["Ru", "1a", 0.0009, 0, 0.7549], ["Ru", "1a", 0.2385, 0, 0.5164], ["Ru", "1a", 0.5041, 0, 0.2705], ["Ru", "1a", 0.7435, 0, 0.0069], ["Ru", "1b", 0.1234, 0.5, 0.1196], ["Ru", "1b", 0.3606, 0.5, 0.8745], ["Ru", "1b", 0.6068, 0.5, 0.6247], ["Ru", "1b", 0.8721, 0.5, 0.3985], ["Bi", "1a", 0.2425, 0, 0.2622], ["Bi", "1a", 0.4933, 0, 0.0115], ["Bi", "1a", 0.7441, 0, 0.7556], ["Bi", "1b", 0.8737, 0.5, 0.1394], ["As", "1a", 0.9935, 0, 0.5113], ["As", "1b", 0.1198, 0.5, 0.8784], ["As", "1b", 0.3661, 0.5, 0.6339], ["As", "1b", 0.6193, 0.5, 0.3884]]}}, "notes_on_the_results": {"notes": ["With a gap as narrow as this crystal's, r²SCAN can put the wrong valley lowest, as it does in Ge.", "Through its 1 to 5 As, each Nb shares faces with 0 to 2 Ru, edges with 0 to 8 Nb and 0 to 4 Ru, and corners with 5 to 12 Nb (Nb–As–Nb 89 to 180°) and 4 to 10 Ru. Through their 1 to 3 As, Ru1 to Ru3 and Ru5 to Ru8 each share a face with 0 to 1 Nb, edges with 0 to 3 Nb, and corners with 6 to 9 Nb and 3 to 9 Ru (Ru–As–Ru 107 to 113°). That count leaves out Bi.", "The formation energy is relative to bcc Nb, hcp Ru, rhombohedral Bi and black As (not its usual form).", "No moments survive from a start with parallel spins.", "The band gap is indirect, from the zone-boundary point k = (0.5, 0.5, −0.5) to the zone-boundary point k = (0, 0.5, 0). The least direct gap lies at a point near k = (0.15, 0.5, −0.14). Here k is in the reciprocal axes of the conventional cell."]}, "run_times": {"relaxation_and_ground_state": ["The learned potential PET-MAD, first guess at the structure, which DFT may not use (24 atoms): 13 s on 4 vCPUs (AMD EPYC).", "r²SCAN single point, 3 runs (24 atoms): from 31 s (84 k-points) to 59 s (24 k-points, spin-polarised) on 16 vCPUs (Intel Xeon), summing to 2.3 min.", "r²SCAN single point (24 atoms, 24 k-points): 66 s on 4 vCPUs (Intel Xeon).", "r²SCAN relaxation (24 atoms, 48 k-points, 5 steps): 25 s on 16 vCPUs (AMD EPYC).", "r²SCAN single point with band energies, 3 runs (24 atoms, 63 k-points): from 42 s (bands at 15 k-points) to 1.8 min (bands at 116 k-points) on 16 vCPUs (Intel Xeon), summing to 3.8 min.", "r²SCAN+SOC single point with band energies (24 atoms, 24 k-points, bands at 13 k-points): 1.8 min on 16 vCPUs (Intel Xeon).", "Together these used 2.3 vCPU-hours."]}}